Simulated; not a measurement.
{"step": "AlH3(N(CH3)3)* → AlH2(N(CH3)3)* + H*", "covered_by": "Al*, 24 in the cell, or 17.1 a nm²", "face": "Al₃Ti(110)", "about": "Part of a network of reactions for the thermal atomic layer deposition of Al3Ti on itself. The slab was cut from the crystal at rev-vdW-DF2's lattice (a = 3.833, c = 8.610 Å), and is 8.1 Å thick, with its lowest 57% of atoms held and Al outermost. In rev-vdW-DF2 it had the lowest surface energy of 23 endings of 9 low-index faces that aren't polar, each in its smallest cell, at chemical potentials midway between those of the film's equilibria with its two neighbouring solids. In rev-vdW-DF2's tests of this slab with Cl, CO and an adatom, a finer k-mesh than the energies' moved an energy of adsorption by up to 0.03 eV (1.9%), a wider cell (where the site was the same) by 0.007 eV (0.5%), and more held layers by 0.07 eV (4.5%), where the percentages are of those energies' mean size.", "method": "Plane-wave PAW DFT in our DFT code. rev-vdW-DF2 made the structures and vibrations, from starts that learned potentials proposed, and r²SCAN+rVV10, optB88-vdW and RPBE are single points on those structures. optB88-vdW is close kin to rev-vdW-DF2, so their agreement shows little. RPBE has no dispersion, so it binds large fragments too weakly, to the slab and to each other. A star marks what is adsorbed. Energies are electronic, with no zero-point energy unless they say so. PET-MAD ran with D3 dispersion. The slab is Al66Ti18, with its lowest 48 atoms held, in a cell of 1.40 nm² by 30 Å, with a dipole correction. Its k-mesh is 2×2 shifted for structures and 3×3 shifted for energies, which are extrapolated from a Gaussian smearing of 0.2 eV. Each energy had a search for lower electronic states. rev-vdW-DF2's also tested for a magnet, and the other methods have spin only where it found one. In a bond or a structure the slab's atoms are marked (s) and the layer's (l), and z is from the slab's highest atom under the layer alone. Atoms count as bonded within 1.22 times the sum of their covalent radii plus 0.1 Å, and hollows of different stacking aren't told apart. Wavenumbers are with the slab held still, so by the reduced mass the stretch of a bond to one of its atoms is too low, by up to about half where that atom is much the lighter. The layer is held still too, so the stretch of a heavy atom's bond to one of its light atoms can be several times too low. The layer serves as the surface. Its atoms stay near their places in the lowest arrangement found in which all touch the slab, and none of the slab's moves by over about 1.8 Å. Each energy is taken against that layer alone. Whatever the equation names is added to the whole layer. Whether such a layer would form, or last at a process's temperature, isn't tested here. Each reactant and product is at its lowest found, in a cell of its own with the whole layer.", "the_layer_alone_in_rev-vdW-DF2": {"copies_by_their_bonds": {"Al to 1 Al": 12, "Al to 5 Al": 6, "Al to 4 Al and 1 Ti": 6}, "contacts_of_bonding_length_between_copies": {"Al–Al": 72}}, "search": "The learned potential PET-MAD began 18 scans and 40 guesses with the bonds half made, and refined the lowest. DFT tried 3 of its lowest paths, and a lower one may exist. Moves between sites are taken to be faster than the step.", "known_errors": ["Against 15 barriers of small molecules on Ru, Rh, Ir and NiAl, derived from measurements (three are those of functionals that match molecular beams, one of them RPBE), the mean absolute error was 0.41 eV (46% of the mean size) in rev-vdW-DF2, 0.50 (55%) in r²SCAN+rVV10, 0.35 (39%) in optB88-vdW and 0.16 (18%) in RPBE. On average rev-vdW-DF2 put the 7 from the gas 0.56 eV (77%) too low, the 5 splittings on the surface 0.29 eV (31%) too low and the 3 recombinations 0.28 eV (22%) too high. In rev-vdW-DF2, 29 differences between them of over 0.2 eV (0.87 on average) were 58% off, and 86% had the right sign. So rev-vdW-DF2 missed our pass mark (0.2 eV and 25%, with differences under 50% off and 85% right in sign). RPBE met it. Trends between faces are barely tested. No measured case had a halogen, a precursor or a large ligand, or was on Mo or a silicide.", "In all 26 whole reactions that were checked against tabulated enthalpies (of metal halides, carbonyls and RuO₄), all four methods put the way from the gaseous precursor to the film too far uphill, by a mean 1.6 to 1.9 eV a molecule (47% to 57% of the mean size). Their spread doesn't show this error, and how it's shared among the steps is unknown.", "That check is of clean faces. Among spectators only two values were checked, water's binding among O on Ru and CO's barrier to burning among O on Rh (with 0.44 of a layer, against the measured 0.5), and the mean absolute error was 0.18 eV (20% of the mean size) in rev-vdW-DF2, 0.33 (37%) in r²SCAN+rVV10, 0.18 (21%) in optB88-vdW and 0.27 (30%) in RPBE. These are too few for a pass.", "A lower arrangement may exist. A fragment that is no step's reactant has seldom had such a start.", "Of 161 random states and tops on covered faces, a search twice as long from another seed found one lower by over 0.1 eV for 29 (18%), by 1.12 eV at most, and only a higher one for 25. It found one for 1 of the 2 that had none.", "In 14 random cases with no spin in the narrower cells, VASP's r²SCAN+rVV10 gave the saddles' heights over their two ends within 0.008 eV of this program's on average (1.0% of their mean size), and 0.04 eV at worst."], "outcome": "The top is a saddle that was converged on DFT's forces, with a negative curvature along its mode. DFT relaxations from its two sides gave the structures before and after it. Those could stop at 0.05 eV/Å, so either may be a shelf and no true minimum.", "top_above_the_reactants_eV": {"covered": {"rev-vdW-DF2": 0.25, "r²SCAN+rVV10": 0.32, "optB88-vdW": 0.24, "RPBE": 0.23, "range": "0.09 eV, 35% of their mean size (0.08 eV without RPBE)"}, "clean": {"rev-vdW-DF2": 0.06, "r²SCAN+rVV10": 0.06, "optB88-vdW": 0.11, "RPBE": 0.15}}, "top_above_the_free_molecule_eV": {"covered": {"rev-vdW-DF2": -0.66, "r²SCAN+rVV10": -0.82, "optB88-vdW": -0.62, "RPBE": 0.07, "range": "0.89 eV, 164% of their mean size (0.20 eV without RPBE)", "signs": "differ, but only by RPBE's"}, "clean": {"rev-vdW-DF2": -1.4, "r²SCAN+rVV10": -1.62, "optB88-vdW": -1.27, "RPBE": -0.47}}, "rise_of_the_top_from_the_clean_face_eV": {"rev-vdW-DF2": 0.74, "r²SCAN+rVV10": 0.79, "optB88-vdW": 0.65, "RPBE": 0.54, "range": "0.25 eV, 37% of their mean size (0.14 eV without RPBE)", "signs": "agree"}, "rates": {"about": "By transition-state theory, at kT/h over the highest in free energy of the top and the two sides, with no tunnelling, diffusion or count of equivalent paths. Where two fragments meet, a constant is per site, and is to be multiplied by both coverages. The adsorbate's atoms vibrate harmonically on a rigid slab, with imaginary modes and those under 50 cm⁻¹ raised to that, which understates the entropy of what is loosely bound. They leave out the layer's own vibrations and the entropy of its arrangements. The products apart have no energy here, so no rise to them is counted.", "°C": [200, 300, 400], "forward": {"rev-vdW-DF2_zero_point_change_to_the_top_eV": -0.06, "rev-vdW-DF2_prefactor_over_the_top_at_300_°C_per_s": "9.0e+12", "log10_rate_constant_per_s": {"rev-vdW-DF2": [10.8, 11.3, 11.6], "r²SCAN+rVV10": [10.0, 10.6, 11.0], "optB88-vdW": [10.9, 11.3, 11.6], "RPBE": [11.0, 11.4, 11.7], "range": [1.0, 0.8, 0.7], "range_without_RPBE": [0.9, 0.7, 0.6]}}, "from_the_gas": {"about": "Of an ideal gas that is trapped at every collision, and then either leaves or takes this step, on 15 sites a nm².", "collisions_per_site_and_s_at_10_Pa": [8600.0, 7800.0, 7200.0], "log10_chance_per_collision": {"rev-vdW-DF2": [0.0, 0.0, -0.1], "r²SCAN+rVV10": [0.0, 0.0, 0.0], "optB88-vdW": [0.0, -0.1, -0.3], "RPBE": [-5.5, -5.3, -5.1], "range": [5.5, 5.3, 5.1], "range_without_RPBE": [0.0, 0.1, 0.3]}}}, "in_rev-vdW-DF2": {"apart": {"AlH3(N(CH3)3)*": "Al to 5 Al; H to 1 Al (×3)", "H*": "H to 2 Al"}, "along_the_path": {"before": {"eV_against_the_top_on_the_structures_mesh": -0.25, "parting_Al1–H16_Å": 1.79, "bonded": "Al to 5 Al; H to 1 Al (×3)"}, "top": {"eV_against_the_top_on_the_structures_mesh": 0.0, "parting_Al1–H16_Å": 2.98, "bonded": "Al to 5 Al; H to 1 Al (×3)"}, "after": {"eV_against_the_top_on_the_structures_mesh": -0.07, "parting_Al1–H16_Å": 3.52, "bonded": "Al to 5 Al; H to 1 Al (×3)"}}, "at_the_top": {"bonds_to_the_slab_Å": {"Al1–Al(l)": [2.65, 2.87, 2.87, 3.0, 3.07], "H15–Al(l)": [1.93], "H16–Al(l)": [1.63], "H17–Al(l)": [1.76]}, "own_bonds_Å": {"Al1–N6": 2.11, "C2–N6": 1.48, "N6–C7": 1.49, "N6–C11": 1.48, "Al1–H15": 1.71, "Al1–H17": 1.73}, "bader_charge_e": -1.17, "bader_charges_e": {"Al1": 1.21, "C2": 0.29, "N6": -1.12, "C7": 0.27, "C11": 0.29}, "work_function_eV": {"the_layer_alone": 4.32, "with_it": 3.14}, "wavenumbers_cm-1": "43 57 65 80 103 156 205 236 239 253 288 295 302 411 416 441 481 484 574 795 845 979 984 1034 1079 1082 1126 1210 1226 1227 1324 1385 1389 1394 1422 1426 1432 1434 1450 1454 1460 1676 2923 2923 2928 3002 3011 3015 3033 3045 3053", "structure_Å": "Al1 0.00 0.00 4.23; C2 -0.13 -1.56 6.79; H3 -1.22 -1.55 6.68; H4 0.14 -1.69 7.85; H5 0.27 -2.40 6.20; N6 0.43 -0.29 6.27; C7 1.91 -0.32 6.41; H8 2.18 -0.48 7.47; H9 2.34 0.62 6.05; H10 2.31 -1.15 5.80; C11 -0.12 0.85 7.05; H12 0.29 1.79 6.65; H13 -1.21 0.87 6.95; H14 0.16 0.75 8.11; H15 -1.43 0.92 4.41; H16 -1.78 -2.35 4.59; H17 1.03 1.39 4.35; Al(l) -1.76 -2.18 2.97; Al(l) 1.14 2.22 2.79; Al(l) -1.69 2.08 2.88; Al(l) 1.07 -1.96 2.80; Al(l) -0.30 0.14 1.38"}}, "doubts": ["Some of these results are doubtful; see the notes after them."], "notes_on_the_results": {"doubts": ["On a rigid slab the saddle has no imaginary mode, so its lowest one is left out of the rates."]}, "run_times": ["a search for a fragment's layers with the learned potential PET-MAD (114 atoms): 1,811 s on 16 vCPUs (AMD EPYC).", "anneals by molecular dynamics, and relaxations with a learned potential, and not DFT (108 atoms): 63 s on one shared H100.", "relaxations with a learned potential, and not DFT (108 atoms): 2 s on one shared H100.", "rev-vdW-DF2 relaxation of a slab in our DFT code, 4 runs (108 atoms): 74 to 128 s each on 16 vCPUs (AMD EPYC, Intel Xeon).", "rev-vdW-DF2 single point on a slab in our DFT code, with a search for lower electronic states, 4 runs (108 to 125 atoms): 25 to 435 s each on 16 vCPUs (AMD EPYC, Intel Xeon).", "a search for a fragment's poses with the learned potential PET-MAD (125 atoms): 1,178 s on 16 vCPUs (Intel Xeon).", "a search for a step's saddles with the learned potential PET-MAD (125 atoms): 2,274 s on 16 vCPUs (Intel Xeon).", "rev-vdW-DF2 search for a saddle and its ends in our DFT code, with the learned potential PET-MAD choosing the steps (125 atoms): 894 s on 16 vCPUs (AMD EPYC).", "r²SCAN+rVV10 single point on a slab in our DFT code, with a search for lower electronic states, 2 runs (108 to 125 atoms): 122 to 155 s each on 16 vCPUs (AMD EPYC).", "optB88-vdW single point on a slab in our DFT code, with a search for lower electronic states, 2 runs (108 to 125 atoms): 61 to 81 s each on 16 vCPUs (AMD EPYC, Intel Xeon).", "RPBE single point on a slab in our DFT code, with a search for lower electronic states, 2 runs (108 to 125 atoms): 51 to 162 s each on 16 vCPUs (Intel Xeon).", "rev-vdW-DF2 force constants of an adsorbate by finite differences in our DFT code, 3 runs (125 atoms): 501 to 671 s each on 16 vCPUs (AMD EPYC, Intel Xeon)."]}